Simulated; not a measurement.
{"formula": "SrLaAsSe", "space_group": "R3m", "property": "point defect", "of": {"defect": "Mg on La's site"}, "method": {"name": "HSE06 supercell at one k-point, with the atoms held where r²SCAN+rVV10 left them after a search in PBEsol, and corrected for its size", "program": "VASP 6.6.1, with our DFT code for the band gap and the permittivities, and pydefect 0.10.1 for the correction"}, "notes": ["Charges from +1 to −1 were calculated, in a supercell of 48 atoms whose images lie 11.7 Å apart. There, at one mean-value k-point, away from Γ, VASP relaxed eight defect structures with PBEsol, and then, with r²SCAN+rVV10, the best at each charge that the defect held. A relaxation stops, often at its first step in the second functional, once it is predicted to gain under 4 meV more in the first or 8 meV in the second, and that gain is counted. One that runs out of steps may have up to 50 meV left. The size correction (after Kumagai and Oba) uses a static permittivity of 14.8 to 19.6 by axis.", "Only the nearest neighbours are listed, so longer bonds may be left out.", "A shallow level's depth isn't the hybrid's own, since the model takes its mass and permittivity from the study in r²SCAN.", "The remaining notes are on the crystal's structure and ground state.", "The gap in r²SCAN+rVV10 is typically 20 to 30% too narrow, by our tests."], "caution": "Some of these results are doubtful; see the notes after them.", "values": {"host_band_gap_eV": 1.36, "stable_charges": [0, -1], "transition_levels": [{"charges": "0/-1", "above_valence_band_eV": 0.03, "below_conduction_band_eV": 1.33, "kind": "shallow acceptor"}]}, "structure": {"cell": {"a": 4.402, "c": 21.583}, "sites": [["Sr", "3a", 0, 0, 0], ["La", "3a", 0, 0, 0.4933], ["As", "3a", 0, 0, 0.753], ["Se", "3a", 0, 0, 0.2456]], "relaxed_in": "r²SCAN+rVV10", "starting_structure": "a calculated one from the Alexandria database"}, "ground_state": {"method": "r²SCAN+rVV10", "program": "our DFT code", "energy_above_hull_meV_per_atom": 65, "magnetic_order": "none"}, "notes_on_the_results": {"notes": ["VASP then ran HSE06 on two of the defect's structures and on the perfect cell, with the atoms held. Those are the states that were stable in r²SCAN or might become so, and the hybrid hasn't tested any other charge. The valence-band top is the perfect cell's highest level, moved by r²SCAN's step from its k-point to the true top, and the gap of 1.4 eV is HSE06's by our DFT code.", "As the Fermi level rises through the gap, the defect's charge goes from 0 to −1. (0/−1) is shallow: no deeper state of its hole was found, and a hydrogen-like model with a calculated band mass of 0.79 free-electron masses binds it by roughly 0.034 eV. No positive state was found to be stable in the gap.", "Counting from the valence-band top, the study from r²SCAN+rVV10's energies, in the same gap, has (0/−1) shallow, about 0.034 eV from the valence-band top by a hydrogen-like model.", "At a charge of −1, it has 3 As at 2.70 Å, where La had 3 As at 3.00 Å and 3 Se at 3.14 Å (of which 3 Se are now 3.55 to 3.58 Å away), and lies 0.6 Å off the site.", "In HSE06 some of the charge is in a band at a charge of 0, so that state is left out.", "Much of the conduction-band bottom lies on La, whose 4f levels r²SCAN+rVV10 misplaces, so the defect's levels are less sure than usual.", "These further numbers aren't settled. A state at a charge of 0 isn't counted, since some of the charge is in a band. If it is counted, then by HSE06's own states, at 0 and −1, (0/−1) lies 0.09 eV above the valence-band top. The energy of so spread a hole depends on the cell. At its one k-point, the perfect crystal's highest filled level lies 0.14 eV below the valence-band top, and the hole gains up to 0.09 eV by exchange with itself."], "on_the_method": {"known_error": "Only two deep acceptors' levels were checked, which were 0.06 and 0.13 eV deeper than measured."}}, "run_times": {"this_property": ["Our DFT code, r²SCAN single point, 2 runs (4 atoms): 5 s (108 k-points) and 9 s (338 k-points) on 4 vCPUs (AMD EPYC).", "Our DFT code, r²SCAN single point with band energies, 3 runs (4 atoms): from 5 s (108 k-points, bands at 8 k-points) to 11 s (108 k-points, bands at 69 k-points) on 4 vCPUs (AMD EPYC), summing to 24 s.", "Our DFT code, HSE06 single point (4 atoms, 108 k-points): 16 s on 16 vCPUs (AMD EPYC).", "Our DFT code, r²SCAN DFPT Γ-point phonons, permittivity and Born charges with their ground state (4 atoms, 196 k-points, further k-points of its own for the field's response): 23 s on 16 vCPUs (AMD EPYC).", "pydefect, finite-size charge corrections, 8 runs: 2 to 3 s each on 4 vCPUs, summing to 20 s.", "Its runs, timed or not, include those on the perfect crystal, and the semilocal search for the defect's structures."]}}